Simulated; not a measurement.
{"formula": "CdZnGe2P4", "space_group": "I-4", "property": "point defect", "of": {"defect": "In on Cd's site"}, "method": {"name": "DD-RSH-CAM supercell at one k-point, with the atoms held where r²SCAN left them after a search in PBEsol, and corrected for its size", "program": "VASP 6.6.1, with our DFT code for the band gap and the permittivities, and pydefect 0.10.1 for the correction", "known_error": "Seventeen donors' levels were 0.19 eV from measured ones on average, but the six deeper than 0.1 eV were 0.4 off and the worst 1.7."}, "notes": ["Charges from +1 to −1 were calculated, in a supercell of 48 atoms whose images lie 10.4 Å apart. There, at one mean-value k-point, away from Γ, VASP relaxed seven defect structures with PBEsol, and then, with r²SCAN, the best at each charge that the defect held. A relaxation stops, often at its first step in the second functional, once it is predicted to gain under 4 meV more in the first or 8 meV in the second, and that gain is counted. One that runs out of steps may have up to 50 meV left. The size correction (after Kumagai and Oba) uses a static permittivity of 12.8 to 12.9 by axis.", "Only the nearest neighbours are listed, so longer bonds may be left out.", "A shallow level's depth isn't the hybrid's own, since the model takes its mass and permittivity from the study in r²SCAN.", "The remaining notes are on the crystal's structure and ground state.", "The gap in r²SCAN is typically 20 to 30% too narrow, by our tests."], "caution": "Some of these results are doubtful; see the notes after them.", "structure": {"cell": {"a": 5.594, "c": 10.817}, "sites": [["Cd", "2a", 0, 0, 0], ["Zn", "2c", 0, 0.5, 0.25], ["Ge", "2b", 0, 0, 0.5], ["Ge", "2d", 0, 0.5, 0.75], ["P", "8g", 0.2311, 0.2379, 0.6302]], "relaxed_in": "r²SCAN", "starting_structure": "a calculated one from the Open Quantum Materials Database"}, "values": {"host_band_gap_eV": 1.92, "stable_charges": [1, 0], "transition_levels": [{"charges": "+1/0", "above_valence_band_eV": 1.89, "below_conduction_band_eV": 0.02, "kind": "shallow donor"}]}, "ground_state": {"method": "r²SCAN", "program": "our DFT code", "energy_above_hull_meV_per_atom": 12, "magnetic_order": "none"}, "notes_on_the_results": {"notes": ["VASP then ran DD-RSH-CAM on two of the defect's structures and on the perfect cell, with the atoms held. Those are the states that were stable in r²SCAN or might become so, and the hybrid hasn't tested any other charge. The valence-band top is the perfect cell's highest level, moved by r²SCAN's step from its k-point to the true top, and the gap of 1.9 eV is DD-RSH-CAM's by our DFT code. DD-RSH-CAM's share of exact exchange falls from 100% at short range to 9% at long range, which is the inverse of the crystal's electronic permittivity, and is half way between at 0.4 Å.", "As the Fermi level rises through the gap, the defect's charge goes from +1 to 0. (+1/0) is shallow: no deeper state of its electron was found, and a hydrogen-like model with a calculated band mass of 0.26 free-electron masses binds it by roughly 0.021 eV. No negative state was found to be stable in the gap.", "Counting from the valence-band top, the study from r²SCAN's energies, in HSE06's gap of 1.8 eV, has (+1/0) shallow, about 0.021 eV from the conduction-band bottom by a hydrogen-like model.", "At a charge of +1, it has 4 P at 2.52 Å, where Cd had 4 P at 2.53 Å.", "At a charge of −1 the extra electrons spread widely from each of the search's usual starting structures that settled in PBEsol, whose conduction band lies too low. So two distorted starting structures were relaxed again at a k-point where that band lies 0.14 eV higher. None gave a settled structure with those electrons localised in the gap. A DX centre isn't ruled out."]}, "run_times": {"this_property": ["Our DFT code, r²SCAN DFPT permittivity and Born charges with their ground state (8 atoms, 128 k-points, 9×9×9 k-mesh for the density and further k-points of its own for the field's response): 1.7 min on 16 vCPUs (AMD EPYC).", "Our DFT code, RPA@r²SCAN dielectric matrix at one q-point with its ground state (8 atoms, 4 k-points, 706 empty bands, 150 eV screening cutoff): 8 s on 16 vCPUs (AMD EPYC).", "Our DFT code, DD-RSH-CAM single point (8 atoms, 5×5×5 k-mesh): 61 s on 16 vCPUs (AMD EPYC).", "Our DFT code, DD-RSH-CAM's screened stand-in single point with band energies (8 atoms, 5×5×5 k-mesh, bands at 2 k-points): 90 s on 16 vCPUs (AMD EPYC).", "Our DFT code, r²SCAN single point (8 atoms, 4×4×4 k-mesh): 5 s on 4 vCPUs (Intel Xeon 6975P-C).", "Our DFT code, HSE06 single point with band energies (8 atoms, 5×5×5 k-mesh, bands at 2 k-points): 71 s on 16 vCPUs (AMD EPYC).", "Our DFT code, r²SCAN single point with band energies (8 atoms, 128 k-points, bands at 4 k-points): 6 s on 4 vCPUs (AMD EPYC).", "Our DFT code, r²SCAN DFPT Γ-point phonons, permittivity and Born charges with their ground state (8 atoms, 128 k-points, 9×9×9 k-mesh for the density and further k-points of its own for the field's response): 1.7 min on 16 vCPUs (AMD EPYC).", "pydefect, finite-size charge corrections, 9 runs: 2 to 4 s each on 4 vCPUs (AMD EPYC), summing to 27 s.", "Its runs, timed or not, include those on the perfect crystal, and the semilocal search for the defect's structures."]}}